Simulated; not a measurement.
{"formula": "Ge3Si13", "space_group": "P1", "property": "point defect", "of": {"defect": "Sn on Ge's site", "site": ["Ge", "1a", 0.5001, 0.8155, 0.062]}, "method": {"name": "HSE06 supercell at one k-point, with the atoms held where r²SCAN left them after a search in PBEsol, and corrected for its size", "program": "VASP 6.6.1, with our DFT code for the band gap and the permittivities, and pydefect 0.10.1 for the correction"}, "notes": ["VASP then ran HSE06 on one of the defect's structures and on the perfect cell, with the atoms held. Those are the states that were stable in r²SCAN or might become so, and the hybrid hasn't tested any other charge. The valence-band top is the perfect cell's highest level, moved by r²SCAN's step from its k-point to the true top, and the gap of 1.1 eV is HSE06's by our DFT code.", "An electron that might trap itself beside it wasn't sought. Only the nearest neighbours are listed, so longer bonds may be left out."], "structure": {"cell": {"a": 6.714, "b": 10.254, "c": 10.255, "alpha": 81.78, "beta": 70.9, "gamma": 83.74}, "sites": [["Ge", "1a", 0, 0, 0], ["Ge", "1a", 0.0008, 0.3736, 0.8759], ["Ge", "1a", 0.3724, 0.6059, 0.046], ["Ge", "1a", 0.5001, 0.8155, 0.062], ["Ge", "1a", 0.8728, 0.6735, 0.3581], ["Ge", "1a", 0.8739, 0.5506, 0.7305], ["Si", "1a", 0.0004, 0.2499, 0.2506], ["Si", "1a", -0.0003, 0.8787, 0.3754], ["Si", "1a", 0.0002, 0.755, 0.7478], ["Si", "1a", 0.0025, 0.498, 0.4966], ["Si", "1a", 0.3723, 0.8614, 0.2995], ["Si", "1a", 0.3725, 0.7369, 0.6708], ["Si", "1a", 0.3736, 0.1109, 0.5464], ["Si", "1a", 0.3746, 0.2329, 0.1717], ["Si", "1a", 0.3747, 0.4839, 0.4215], ["Si", "1a", 0.378, 0.9884, 0.9176], ["Si", "1a", 0.3794, 0.3597, 0.7941], ["Si", "1a", 0.4931, 0.6882, 0.4384], ["Si", "1a", 0.4962, 0.5636, 0.8082], ["Si", "1a", 0.499, 0.0631, 0.3134], ["Si", "1a", 0.5004, 0.1896, 0.9363], ["Si", "1a", 0.5008, 0.3127, 0.5613], ["Si", "1a", 0.5001, 0.4338, 0.1894], ["Si", "1a", 0.5002, 0.9393, 0.6854], ["Si", "1a", 0.8718, 0.1713, 0.857], ["Si", "1a", 0.8725, 0.0487, 0.2369], ["Si", "1a", 0.8722, 0.4203, 0.1126], ["Si", "1a", 0.8748, 0.2968, 0.4835], ["Si", "1a", 0.8739, 0.9249, 0.6084], ["Si", "1a", 0.8776, 0.7947, 0.982], ["Si", "1a", 0.9948, 0.6234, 0.1228], ["Si", "1a", 0.9994, 0.1264, 0.6239]], "relaxed_in": "r²SCAN", "starting_structure": "a calculated one from the Open Quantum Materials Database"}, "values": {"host_band_gap_eV": 1.1, "stable_charges": [0], "transition_levels": []}, "ground_state": {"method": "r²SCAN", "program": "our DFT code", "energy_above_hull_meV_per_atom": 5, "magnetic_order": "none"}, "notes_on_the_results": {"notes": ["Charges from +2 to −2 were calculated, in a supercell of 64 atoms whose images lie 10.3 Å apart. There, at one mean-value k-point, away from Γ, VASP relaxed 17 defect structures with PBEsol, and then, with r²SCAN, the best at each charge that the defect held. A relaxation stops, often at its first step in the second functional, once it is predicted to gain under 4 meV more in the first or 8 meV in the second, and that gain is counted. One that runs out of steps may have up to 50 meV left. The size correction (after Kumagai and Oba) uses a static permittivity of 12.2. Of three sites it is on the one that is lowest at a charge of 0, by 0.03 and 0.06 eV in PBEsol. Its other charges were started only there, and on another site its levels may differ. Of the six sites that Ge has, only three were calculated.", "The defect is neutral at every Fermi level, with no level found in the gap. No positive state was found to be stable in the gap. No negative state was found to be stable in the gap.", "Counting from the valence-band top, the study from r²SCAN's energies, in the same gap, has no level in the gap.", "At a charge of 0, it has 3 Si at 2.54 Å and 1 Ge at 2.57 Å, where Ge had 3 Si at 2.40 Å and 1 Ge at 2.45 Å.", "The remaining notes are on the crystal's structure and ground state.", "At its size, the gap in r²SCAN is typically 20 to 40% too narrow, by our tests, and can be under half the real one."], "on_the_method": {"known_error": "This sort of defect wasn't checked systematically, but donors' levels deeper than 0.1 eV were 0.3 eV from measured ones on average, and anion vacancies' 0.5 eV."}}, "run_times": {"this_property": ["Our DFT code, r²SCAN single point (32 atoms, 18 k-points): 2.0 min on 4 vCPUs (AMD EPYC 7R43).", "Our DFT code, HSE06 single point with band energies (32 atoms, 18 k-points, bands at 7 k-points): 9.7 min on 32 vCPUs (AMD EPYC).", "Our DFT code, r²SCAN single point with band energies (32 atoms, 40 k-points, bands at 4 k-points): 44 s on 4 vCPUs (AMD EPYC 9R45).", "Our DFT code, r²SCAN DFPT Γ-point phonons, permittivity and Born charges with their ground state (32 atoms, 40 k-points, 105-point k-mesh for the density and further k-points of its own for the field's response): 8.2 min on 16 vCPUs (AMD EPYC).", "pydefect, finite-size charge corrections, 12 runs: 2 s each on 4 vCPUs, summing to 24 s.", "Its runs, timed or not, include those on the perfect crystal, and the semilocal search for the defect's structures."]}}